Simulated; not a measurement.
{"formula": "RuN2", "space_group": "Pnnm", "property": "surface energy and work function", "of": {"face": "(1 0 1)", "termination": "N, with Ru at 0.27 Å beneath it as cut"}, "method": {"name": "r²SCAN on a slab", "program": "dft", "known_error": "In our r²SCAN tests, work functions were 0.2 eV too low on average and up to 0.7 (37 faces of 16 crystals), and five elements' mean surface energies within 21% of measurement; compounds' are untested."}, "notes": ["The surface stress is rough: in our test on one face of a metal, it went from 0.8 to 1.9 N/m with the mesh and the thickness.", "The cut breaks 16.7 Ru–N (2.10 Å) and 8.4 Ru–Ru (2.71 Å) bonds per nm², for the two new faces together.", "The slab is bare and stoichiometric. A learned potential (PET-OMat) chose its cut and starting positions, from which r²SCAN relaxed it. A reconstruction may have been missed, and no other thickness was tried."], "values": {"surface_energy_J_per_m2": 1.19, "work_function_eV": 3.9, "tensile_surface_stress_averaged_over_directions_N_per_m": 0.5, "outer_atoms_move_out_from_slab_middle_A": {"N": -0.12}}, "structure": {"cell": {"a": 4.065, "b": 4.889, "c": 2.71}, "sites": [["Ru", "2a", 0, 0, 0], ["N", "4g", 0.1218, 0.409, 0]], "relaxed_in": "r²SCAN", "starting_structure": "a calculated one from the Open Quantum Materials Database", "slab": {"atoms": 30, "thickness_A": 11.3, "surface_cell": {"a": 4.89, "b": 4.89, "gamma": 90.0}}}, "ground_state": {"method": "r²SCAN", "program": "dft", "energy_above_hull_meV_per_atom": 270, "magnetic_order": "none"}, "run_times": {"this_property": ["The learned potential PET-OMat, first guess at the structure, which DFT may not use (6 atoms): 10 s on 4 vCPUs (AMD EPYC).", "The learned potential PET-OMat, screening and relaxations of candidate slabs, 3 runs (at most 112 atoms): from 39 s (1 face) to 4.5 min (12 faces) on 16 vCPUs, summing to 6.3 min.", "r²SCAN relaxation in a fixed cell (30 atoms, 64 k-points, cell with vacuum, 8 steps): 59 s on 4 vCPUs (AMD EPYC 9R45).", "r²SCAN relaxation in a fixed cell, 2 runs (cell with vacuum): 56 s (30 atoms, 84 k-points, 8 steps) and 74 s (36 atoms, 63 k-points, 10 steps) on 16 vCPUs (AMD EPYC).", "r²SCAN single point (30 atoms, 144 k-points, cell with vacuum): 3 s on one H100 GPU.", "r²SCAN single point, 2 runs (6 atoms): 30 s (3,780 k-points) and 36 s (4,176 k-points) on 4 vCPUs (Intel Xeon).", "r²SCAN single point, 3 runs: from 14 s (12 atoms, 1,960 k-points) to 77 s (36 atoms, 140 k-points, cell with vacuum) on 16 vCPUs (AMD EPYC), summing to 2.2 min.", "Together these used 3.0 vCPU-hours and 3 s of an H100.", "These runs were for 3 cuts of its faces together."]}}